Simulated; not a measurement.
{"formula": "NpTaO5", "space_group": "C2/c", "property": "magnetic ground state among collinear orders", "method": {"name": "r²SCAN", "program": "dft", "known_error": "On compounds of Ce, Yb and the actinides in our tests, it told rightly whether a magnet has a net moment or is an antiferromagnet in 29 of 41, and gave moments to 30 of 43 that have no magnetic order."}, "notes": ["The moments are spins alone, and a site's is that within a sphere whose radius is about 0.4 of its atom's shortest bond.", "A label such as O3 counts that element's sites, in the structure's order.", "The values with spin–orbit coupling rest on a further run, with no atom moved and the spins started along c. All the others leave it out. A small change in an actinide's spin doesn't show that the coupling matters little.", "A partly filled 5f shell has several states in r²SCAN, and a calculation can end in one that is up to 0.1 eV per atom above the lowest, with another gap and another ranking of the magnetic orders.", "The moments on neptunium are the spins alone, without the orbital moment, which opposes the spin and is usually as large or larger. The real moments on neptunium, and their order, may be quite different, or they may vanish.", "r²SCAN puts the filled 5f levels of neptunium too high and the empty ones too low, so the real gap may be much wider than r²SCAN's, as it was by 1.5 to 2 eV in our tests of three dioxides.", "With spin–orbit coupling a gap in r²SCAN is usually too narrow, so it needn't be nearer the real one than the gap without."], "caution": "Some of these results are doubtful; see the notes after them.", "structure": {"cell": {"a": 8.781, "b": 6.474, "c": 7.608, "beta": 115.69}, "sites": [["Np", "4e", 0, 0.4611, 0.25], ["Ta", "4a", 0, 0, 0], ["O", "4e", 0, 0.0734, 0.25], ["O", "8f", 0.0119, 0.2968, 0.9676], ["O", "8f", 0.2461, 0.4719, 0.3689]], "relaxed_in": "r²SCAN", "starting_structure": "a calculated one from the Alexandria database"}, "values": {"magnetic_order": "antiferromagnetic", "kind_of_order_is_decided_in_this_method": true, "net_moment_μB_per_formula_unit": 0.0, "site_moments_μB": {"Np": [1.7, -1.7], "O3": [0.08, -0.08]}, "with_spin_orbit": {"sizes_of_spin_moments_μB": {"Np": 1.56}}, "without_it_on_the_same_k_points": {"sizes_of_spin_moments_μB": {"Np": 1.7}}, "list_of_orders_from_another_structure_or_filling": [{"order": "the ground state's order (spins opposed in none of the Np–Np pairs at 3.85 Å, half at 5.19 Å and half at 5.45 Å)", "energy_meV_per_magnetic_atom": -73}, {"order": "spins opposed in half of the Np–Np pairs at 3.85 Å, half at 5.19 Å and none at 5.45 Å", "energy_meV_per_magnetic_atom": -69}, {"order": "spins opposed in half of the Np–Np pairs at 3.85 Å, all at 5.19 Å and half at 5.45 Å", "energy_meV_per_magnetic_atom": -69}, {"order": "spins opposed in half of the Np–Np pairs at 3.85 Å, none at 5.19 Å and half at 5.45 Å", "energy_meV_per_magnetic_atom": -69}, {"order": "spins opposed in all of the Np–Np pairs at 3.85 Å, half at 5.19 Å and half at 5.45 Å", "energy_meV_per_magnetic_atom": -66}, {"order": "parallel spins", "energy_meV_per_magnetic_atom": 0}]}, "ground_state": {"method": "r²SCAN", "program": "dft", "energy_above_hull_meV_per_atom": 19}, "notes_on_the_results": {"notes": ["By their coarse meshes of k-points, the list's energies can be several meV off.", "Spins are parallel out to 3.84 Å, and opposed in half of the Np–Np pairs at 5.17 Å and in half at 5.45 Å. The spins form alternating (110) layers, 5.0 Å apart.", "This is the lowest state found from 13 collinear starts. The list's distances and energies, per Np, are from rougher runs with fewer k-points, on the structure to which parallel spins first relaxed. With the two compared states relaxed and with the full k-points, this state lies 2.0 meV per Np below parallel spins. The list leaves out further states, from −68 up.", "Parallel spins gain 77 meV per Np by a distortion that changes the crystal's symmetry, to which an opposed order led, and the comparison allows for that. Much of that gain may come from another filling of the f orbitals, and not from the atoms' moves.", "In its magnetic order, a distortion shifts atoms by up to 0.03 Å, which is averaged out in the structure that is given.", "The list is from before parallel spins gained 77 meV per Np, so its differences hold much of that gain, and aren't couplings of the spins."]}}